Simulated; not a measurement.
{"formula": "La2AgIn3", "space_group": "P3m1", "property": "plasma frequency and Fermi velocity", "method": {"name": "r²SCAN", "program": "The DFT code and BoltzTraP2 26.3.1", "known_error": "In our tests on 28 metals, its plasma frequencies missed the measured ones by 13% in the median and were mostly too high, most of all in the magnets Fe and FeSn, at 1.7 and 2.6 times the measured."}, "notes": ["BoltzTraP2 interpolated the bands from 348 irreducible k-points. The sums over the Fermi surface are at 300 K, without spin–orbit coupling. The plasma frequency is Drude's, unscreened. All electrons are taken to have one mean free path λ, which isn't calculated. Correlations that make electrons heavier are left out."], "caution": "Some of these results are doubtful; see the notes after them.", "structure": {"cell": {"a": 4.916, "c": 7.986}, "sites": [["La", "1a", 0, 0, 0], ["La", "1a", 0, 0, 0.4683], ["Ag", "1b", "1/3", "2/3", 0.1972], ["In", "1b", "1/3", "2/3", 0.7862], ["In", "1c", "2/3", "1/3", 0.2569], ["In", "1c", "2/3", "1/3", 0.6806]], "relaxed_in": "r²SCAN", "starting_structure": "a calculated one, made by putting other elements into a structure from the Materials Project or the Crystallography Open Database and relaxing it with the learned potential PET-OMat"}, "values": {"plasma_frequency_eV": 1.32, "rms_fermi_velocity_1e5_m_per_s": 3.92, "resistivity_times_mean_free_path_1e-16_ohm_m2": 121, "lowest_plasma_frequency_eV": 0.83, "highest_plasma_frequency_eV": 1.51, "resistivity_times_mean_free_path_along_best_axis_1e-16_ohm_m2": 96.7, "resistivity_times_mean_free_path_along_worst_axis_1e-16_ohm_m2": 242}, "ground_state": {"method": "r²SCAN", "program": "dft", "energy_above_hull_meV_per_atom": 0, "magnetic_order": "none"}, "notes_on_the_results": {"notes": ["The plasma frequency is 1.51 eV in the ab plane and 0.83 along c, with a root mean square of 1.32. On their own k-mesh, these sums have 0.12 states per eV and atom at the Fermi level.", "The resistivity times λ is 96.7 × 10⁻¹⁶ Ω m² in the ab plane and 242 along c, with a harmonic mean of 121.", "In this method it has few carriers, whose number rests on a slight overlap of the bands, so these figures are only rough."]}, "run_times": {"this_property": ["r²SCAN single point with band energies, 2 runs (6 atoms, 320 k-points): 18 s (bands at 54 k-points) and 25 s (bands at 173 k-points) on 4 vCPUs (AMD EPYC).", "r²SCAN single point with band energies, 3 runs (6 atoms, 320 k-points): from 13 s (bands at 348 k-points) to 16 s (bands at 320 k-points) on 16 vCPUs, summing to 44 s.", "BoltzTraP2, band interpolation and Boltzmann transport, 3 runs (6 atoms, 5 bands): from 3 s (54 irreducible k-points) to 3 s (348 irreducible k-points) on 4 vCPUs (AMD EPYC), summing to 9 s.", "Together these used 15 vCPU-minutes."]}}